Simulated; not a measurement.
{"formula": "La3Pt2Cu2Ge4", "space_group": "Immm", "property": "electric field gradients and quadrupole couplings", "method": {"name": "r²SCAN", "program": "dft", "known_error": "These runs use's own PAW data, which differ from the ground state's."}, "notes": ["The gradients are for atoms at rest. Vzz is the tensor's principal value of largest size. A coupling is the size of eQVzz/h, for the isotope's tabulated quadrupole moment Q (Stone, IAEA, INDC(NDS)-0833, 2021). A site's number counts its element's sites in the structure's order.", "Spin–orbit coupling is left out, which can move the gradients at and beside Pt. In our tests it moved some heavy elements' by next to nothing, and Bi's in Bi₂Se₃ by over half.", "We haven't compared a gradient at Pt with measurement, so the known error doesn't cover it."], "caution": "Some of these results are doubtful; see the notes after them.", "structure": {"cell": {"a": 4.273, "b": 4.349, "c": 24.657}, "sites": [["La", "2a", 0, 0, 0], ["La", "4j", 0.5, 0, 0.149], ["Pt", "4i", 0, 0, 0.248], ["Cu", "4j", 0.5, 0, 0.4043], ["Ge", "4i", 0, 0, 0.4484], ["Ge", "4j", 0.5, 0, 0.306]], "relaxed_in": "r²SCAN", "starting_structure": "a calculated one from the Open Quantum Materials Database"}, "values": {"sites": {"La1": {"Vzz_1e21_V_per_m2": 2.57, "asymmetry": 0.75, "isotope": "139La", "quadrupole_coupling_size_MHz": 12.8, "highest_NQR_line_MHz": 2.58}, "La2": {"Vzz_1e21_V_per_m2": 4.16, "asymmetry": 0.8, "isotope": "139La", "quadrupole_coupling_size_MHz": 20.7, "highest_NQR_line_MHz": 4.13}, "Pt": {"Vzz_1e21_V_per_m2": -6.04, "asymmetry": 0.11, "Vzz_axis": "along c"}, "Cu": {"Vzz_1e21_V_per_m2": 4.86, "asymmetry": 0.5, "isotope": "63Cu", "quadrupole_coupling_size_MHz": 25.8, "highest_NQR_line_MHz": 13.5}, "Ge1": {"Vzz_1e21_V_per_m2": 8.81, "asymmetry": 0.0, "isotope": "73Ge", "quadrupole_coupling_size_MHz": 41.7, "highest_NQR_line_MHz": 6.96}, "Ge2": {"Vzz_1e21_V_per_m2": 1.49, "asymmetry": 0.19, "isotope": "73Ge", "quadrupole_coupling_size_MHz": 7.08, "highest_NQR_line_MHz": 1.18}}}, "ground_state": {"method": "r²SCAN", "program": "dft", "energy_above_hull_meV_per_atom": 95, "magnetic_order": "none"}, "notes_on_the_results": {"notes": ["At Pt, a coarser mesh of k-points changes the gradient by 7%.", "By Löwdin's projections in the DFT code, Pt's d orbitals hold 8.97 electrons, and dxy + dx²−y² − (dxz + dyz)/2 − dz² is +0.03, with z along the axis of Vzz. These counts move charge from anions to cations, so they compare only between sites with like neighbours, and to about 0.03 electron. A positive imbalance makes Vzz more positive, but uneven p orbitals, which aren't counted, often outweigh it.", "The gradient at Pt is what is left of large parts that cancel.", "At La1, La2, Cu, Ge1 and Ge2, a coarser mesh of k-points may change the gradient by up to a quarter, or by 0.04 × 10²¹ V/m² where it is small."]}, "run_times": {"this_property": ["r²SCAN single point with electric field gradients (11 atoms, 880 k-points): 3.2 min on 4 vCPUs (Intel Xeon).", "r²SCAN single point with electric field gradients on a coarser k-mesh as a check (11 atoms, 400 k-points): 52 s on 4 vCPUs (Intel Xeon).", "r²SCAN single point (11 atoms, 400 k-points): 43 s on 4 vCPUs (AMD EPYC).", "Together these used 19 vCPU-minutes."]}}